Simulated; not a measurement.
{"molecule": "BH2(SMe)", "what": "How (methanethiolato)borane ionises, takes up an electron and breaks into ions, in the gas", "formula": "CH5BS", "ligands": {"SMe": "methanethiolato"}, "about": "Each species is calculated as one molecule in vacuum, in its lowest form found. Molecules are chosen to fill series, and some have never been made.", "series": ["The ions of MH2(SMe), in the gas", "The ions of B(SMe)X2, in the gas", "The ions of BH2X, in the gas", "The ions of BH₃₋ₙ(SMe)ₙ, in the gas", "Ions by the loss of H from MH2(SMe), in the gas", "Ions by the loss of X from B(SMe)X2, in the gas", "Ions by the loss of H from BH2X, in the gas", "Ions by the loss of SMe from MH2(SMe), in the gas", "Ions by the loss of SMe from B(SMe)X2, in the gas", "Ions by the loss of X from BH2X, in the gas"], "method": {"program": "PySCF 2.15.1, with density fitting. Our own code converges most of its orbitals, by direct minimisation, moves the atoms, and does some of its sums in a faster order.", "structures": "Relaxed in ωB97X-D3(BJ) and def2-TZVP (def2-SVP on C and H past 12 atoms), with core potentials beyond Kr, and with diffuse s and p functions for an anion. Differences of its forces gave the harmonic vibrations. Hirshfeld's charges and spins rest on spherical, spin-restricted Hartree–Fock atoms in their ground configurations, with fractional fillings.", "search": "A neutral's shapes, conformers and spins were searched with the learned potential OrbMol-v2, and then with DFT. Each ion was relaxed in its likely spins, first in def2-SVP, from the neutral's structure, from forms that the potential proposed and, with up to 8 atoms, from stretched and bent ones. SMe⁺ also started with a hydrogen moved on to the radical's N, O or S. An ion is given in the lowest form that any start reached, even if its bonds changed. Other isomers weren't searched for, and may lie lower.", "energies": "Differences of single points on those structures, with all electrons and scalar relativity (X2C), in x2c-TZVPPall with diffuse s, p and d functions (on H, x2c-TZVPall with a diffuse s). Each electronic state is the lowest found in ωB97X-D3(BJ), and the other methods start from it. Open shells are unrestricted, and so is a singlet where that was found to lower it. The main method is ωB97M-V, whose VV10 term is added after convergence, and B2GP-PLYP is a double hybrid. Each species has the spin that is lowest in ωB97M-V, unless all three other functionals put another lower. PBE0, and r²SCAN more so, tend to spread a hole or an extra electron too widely, which makes such ions too stable. An anion counts only if it holds its electron, in ωB97M-V and at its own structure, since the energy of one that doesn't depends on the basis.", "CCSD(T)": "On BHandHLYP's determinant of the same state, in x2c-QZVPPall with diffuse s to f functions (on H, x2c-TZVPPall with diffuse s and p). The empty orbitals are cut to the natural ones with fillings over about 10⁻⁴, and MP2 adds the rest. The valence is correlated, with the outer core of groups 1 to 12 and the filled d shell of groups 13 and 14. It isn't extrapolated to a complete basis.", "shared_terms": "Every method's value includes the same spin–orbit shift, from two-component X2C with Boettger's screening, in a split-valence basis, with 30% exact and 70% non-collinear Slater exchange, whose spin part is scaled where a transition metal's spin would otherwise change. In tests that scaling itself lowered a state by up to 0.14 eV (2% of an ionisation energy), and which states had it isn't recorded. The shift can also miss much of a degenerate level's lowering, which matters most in small radicals of heavy metals. Adiabatic values and thresholds are for 0 K, with the same unscaled zero-point energies. Vertical ones have none. An affinity is positive where the anion lies below the neutral.", "neutrals_whose_search_was_refined_in_PBE0-D3(BJ)_in_dft": ["BH2(SMe)", "BH2", "SMe"]}, "checks_against_measurements": ["On 58 measured vertical ionisation energies of main-group molecules (all closed-shell, and mostly halides, hydrides and organics), ωB97M-V is off by a mean of 0.14 eV (1.3%), which passes the limit of 3% that was set beforehand, as do its trends. It had no case like this one, so this counts as unchecked.", "On 34 measured adiabatic ionisation energies of main-group molecules (mostly small hydrides, halides and alkyls, and none of Ga, In, Sn or Zn), ωB97M-V is off by a mean of 0.16 eV (1.6%), which passes the limit of 3% that was set beforehand, as do its trends. It had no case like this one, so this counts as unchecked.", "On 16 measured thresholds of dissociative ionisation (of halomethanes, three hydrides and three carbonyls), ωB97M-V is off by a mean of 0.25 eV (2.1%), which passes the limit of 3% that was set beforehand, as do its trends. It had no case like this one, so this counts as unchecked.", "Vertical affinities and the other thresholds have no check of their own."], "check_of_the_search": "120 of these molecules, of up to 25 atoms, were drawn at random and calculated again from other starts, with twice the search. Of 63 main-group ones, 59 kept their ionisation energies and adiabatic affinity within 0.05 eV (about 0.5% of an ionisation energy), and in 1 a value changed by over 0.2 eV or only one search found the ion. Of 57 with a transition metal, 54 kept their ionisation energies and adiabatic affinity within 0.05 eV (about 0.5% of an ionisation energy), and in none a value changed by over 0.2 eV or only one search found the ion.", "check_in_a_second_code": "Psi4 1.11 repeated ωB97M-V's single points for 56 small molecules drawn at random, from its own first guess and with no search for the electronic state. Of 99 adiabatic ionisation energies and affinities, 88 agree within 0.02 eV (about 0.2% of an ionisation energy, or 1% of an affinity), and 9 differ by over 0.1 eV. In 8 of those Psi4's total energies are the higher, as they would be if it stopped in a higher state. The median difference is 0.3 meV. ", "doubts": ["Some of these results are doubtful; see the notes after them."], "ionisation": {"vertical_ionisation_energy": {"eV": {"ωB97M-V": 10.13, "PBE0-D3(BJ)": 10.07, "r²SCAN-D4": 10.06, "B2GP-PLYP-D3(BJ)": 10.1, "CCSD(T)": 10.22}, "agreement": "They agree on its sign, and span 0.16 eV (2% of ωB97M-V's).", "of_which_eV": {"spin–orbit": 0.0}}, "adiabatic_ionisation_energy": {"eV": {"ωB97M-V": 9.68, "PBE0-D3(BJ)": 9.59, "r²SCAN-D4": 9.55, "B2GP-PLYP-D3(BJ)": 9.62, "CCSD(T)": 9.75}, "agreement": "They agree on its sign, and span 0.20 eV (2% of ωB97M-V's).", "of_which_eV": {"zero-point": -0.07, "spin–orbit": 0.0}}, "the_ion's_relaxation_from_the_neutral's_structure_in_ωB97M-V_eV": -0.38, "the_orbital_that_is_emptied_in_ωB97M-V": {"percent_on": {"S 3p": 74, "B 2p": 16, "H 1s": 6}, "rms_radius_Å": 1.5, "without_that_electron_it_is_a": "doublet"}}, "attachment": {"notes": ["At the neutral's structure, BH2(SMe)⁻ isn't bound in these calculations, so no vertical affinity is given.", "The lowest form found of BH2(SMe)⁻ doesn't hold its electron in ωB97M-V."]}, "breaking": {"a_threshold_is": "The least energy that an electron has to bring, for two parts at rest in their lowest forms. An ion can appear later than that, since no barrier or rate of breaking is calculated, and attachment happens only at the molecule's resonances, which aren't calculated either. A negative threshold means that the step gives out energy. To break a bond into neutrals or an ion pair, an electron usually has to excite the molecule first, which can take several eV more than the energy given. Only the breaks that are listed were calculated, and another, such as one within a ligand or the loss of H2 or HX, may need less.", "breaks": [{"parts": [{"species": "BH(SMe)", "name": "hydrido(methanethiolato)boron", "spins": {"BH(SMe)": "doublet", "BH(SMe)⁺": "singlet", "BH(SMe)⁻": "singlet"}, "in_ωB97M-V_eV": {"adiabatic ionisation energy": 7.02, "adiabatic electron affinity": 0.71}}, {"species": "H", "name": "hydrogen atom", "spins": {"H": "doublet", "H⁺": "singlet", "H⁻": "singlet"}, "in_ωB97M-V_eV": {"adiabatic ionisation energy": 13.45, "adiabatic electron affinity": 0.76}}], "thresholds": [{"bond dissociation energy at 0 K": "BH2(SMe) → BH(SMe) + H", "eV": {"ωB97M-V": 4.45, "PBE0-D3(BJ)": 4.23, "r²SCAN-D4": 4.18, "B2GP-PLYP-D3(BJ)": 4.33, "CCSD(T)": 4.39}, "agreement": "They agree on its sign, and span 0.27 eV (6% of ωB97M-V's).", "of_which_eV": {"zero-point": -0.3, "spin–orbit": 0.0}}, {"dissociative ionisation": "e⁻ + BH2(SMe) → BH(SMe)⁺ + H + 2 e⁻", "eV": {"ωB97M-V": 11.47, "PBE0-D3(BJ)": 11.5, "r²SCAN-D4": 11.51, "B2GP-PLYP-D3(BJ)": 11.42, "CCSD(T)": 11.53}, "agreement": "They agree on its sign, and span 0.11 eV (1% of ωB97M-V's).", "of_which_eV": {"zero-point": -0.28, "spin–orbit": 0.0}, "dissociation_energy_of_BH2(SMe)⁺_into_these_in_ωB97M-V_eV": 1.79}, {"dissociative ionisation": "e⁻ + BH2(SMe) → BH(SMe) + H⁺ + 2 e⁻", "eV": {"ωB97M-V": 17.9, "PBE0-D3(BJ)": 17.87, "r²SCAN-D4": 17.78, "B2GP-PLYP-D3(BJ)": 17.91, "CCSD(T)": 17.99}, "agreement": "They agree on its sign, and span 0.21 eV (1% of ωB97M-V's).", "of_which_eV": {"zero-point": -0.3, "spin–orbit": 0.0}, "dissociation_energy_of_BH2(SMe)⁺_into_these_in_ωB97M-V_eV": 8.22}, {"dissociative attachment": "e⁻ + BH2(SMe) → BH(SMe)⁻ + H", "eV": {"ωB97M-V": 3.74, "PBE0-D3(BJ)": 3.68, "r²SCAN-D4": 3.68, "B2GP-PLYP-D3(BJ)": 3.77, "CCSD(T)": 3.67}, "agreement": "They agree on its sign, and span 0.10 eV (3% of ωB97M-V's).", "of_which_eV": {"zero-point": -0.33, "spin–orbit": 0.0}}, {"dissociative attachment": "e⁻ + BH2(SMe) → BH(SMe) + H⁻", "eV": {"ωB97M-V": 3.69, "PBE0-D3(BJ)": 3.64, "r²SCAN-D4": 3.5, "B2GP-PLYP-D3(BJ)": 3.82, "CCSD(T)": 3.67}, "agreement": "They agree on its sign, and span 0.32 eV (9% of ωB97M-V's).", "of_which_eV": {"zero-point": -0.3, "spin–orbit": 0.0}}, {"ion pair": "e⁻ + BH2(SMe) → BH(SMe)⁺ + H⁻ + e⁻", "eV": {"ωB97M-V": 10.71, "PBE0-D3(BJ)": 10.91, "r²SCAN-D4": 10.83, "B2GP-PLYP-D3(BJ)": 10.92, "CCSD(T)": 10.8}, "agreement": "They agree on its sign, and span 0.21 eV (2% of ωB97M-V's).", "of_which_eV": {"zero-point": -0.28, "spin–orbit": 0.0}}]}, {"parts": [{"species": "BH2", "name": "boron dihydride", "spins": {"BH2": "doublet", "BH2⁺": "singlet", "BH2⁻": "triplet"}, "in_ωB97M-V_eV": {"adiabatic ionisation energy": 8.16, "adiabatic electron affinity": 0.27}}, {"species": "SMe", "name": "methanethiyl radical", "spins": {"SMe": "doublet", "SMe⁺": "singlet", "SMe⁻": "singlet"}, "in_ωB97M-V_eV": {"adiabatic ionisation energy, to SMe⁺ (rearranged)": 7.86, "adiabatic electron affinity": 1.8}, "notes": ["SMe⁺ has 1 stretched or broken C–H bond (2.25 Å) and 1 new S–H contact at a bonding distance (1.35 Å).", "In the search's def2-SVP, the lowest form with the neutral's bonds is a triplet 1.2 eV higher, which may not be a minimum."]}], "thresholds": [{"bond dissociation energy at 0 K": "BH2(SMe) → BH2 + SMe", "eV": {"ωB97M-V": 4.81, "PBE0-D3(BJ)": 4.72, "r²SCAN-D4": 4.62, "B2GP-PLYP-D3(BJ)": 4.67, "CCSD(T)": 4.75}, "agreement": "They agree on its sign, and span 0.19 eV (4% of ωB97M-V's).", "of_which_eV": {"zero-point": -0.27, "spin–orbit": -0.01}}, {"dissociative ionisation": "e⁻ + BH2(SMe) → BH2⁺ + SMe + 2 e⁻", "eV": {"ωB97M-V": 12.97, "PBE0-D3(BJ)": 13.15, "r²SCAN-D4": 13.17, "B2GP-PLYP-D3(BJ)": 12.88, "CCSD(T)": 12.97}, "agreement": "They agree on its sign, and span 0.29 eV (2% of ωB97M-V's).", "of_which_eV": {"zero-point": -0.19, "spin–orbit": -0.01}, "dissociation_energy_of_BH2(SMe)⁺_into_these_in_ωB97M-V_eV": 3.29}, {"dissociative ionisation": "e⁻ + BH2(SMe) → BH2 + SMe⁺ (rearranged) + 2 e⁻", "eV": {"ωB97M-V": 12.67, "PBE0-D3(BJ)": 12.72, "r²SCAN-D4": 12.61, "B2GP-PLYP-D3(BJ)": 12.58, "CCSD(T)": 12.63}, "agreement": "They agree on its sign, and span 0.14 eV (1% of ωB97M-V's).", "of_which_eV": {"zero-point": -0.28, "spin–orbit": 0.0}, "dissociation_energy_of_BH2(SMe)⁺_into_these_in_ωB97M-V_eV": 2.99}, {"dissociative attachment": "e⁻ + BH2(SMe) → BH2⁻ + SMe", "eV": {"ωB97M-V": 4.54, "PBE0-D3(BJ)": 4.32, "r²SCAN-D4": 4.14, "B2GP-PLYP-D3(BJ)": 4.53, "CCSD(T)": 4.49}, "agreement": "They agree on its sign, and span 0.40 eV (9% of ωB97M-V's).", "of_which_eV": {"zero-point": -0.29, "spin–orbit": -0.01}}, {"dissociative attachment": "e⁻ + BH2(SMe) → BH2 + SMe⁻", "eV": {"ωB97M-V": 3.01, "PBE0-D3(BJ)": 3.03, "r²SCAN-D4": 2.93, "B2GP-PLYP-D3(BJ)": 2.95, "CCSD(T)": 2.95}, "agreement": "They agree on its sign, and span 0.10 eV (3% of ωB97M-V's).", "of_which_eV": {"zero-point": -0.26, "spin–orbit": 0.0}}, {"ion pair": "e⁻ + BH2(SMe) → BH2⁺ + SMe⁻ + e⁻", "eV": {"ωB97M-V": 11.17, "PBE0-D3(BJ)": 11.45, "r²SCAN-D4": 11.47, "B2GP-PLYP-D3(BJ)": 11.16, "CCSD(T)": 11.16}, "agreement": "They agree on its sign, and span 0.31 eV (3% of ωB97M-V's).", "of_which_eV": {"zero-point": -0.18, "spin–orbit": 0.0}}]}], "notes": ["In ωB97M-V the lowest dissociative ionisation here is e⁻ + BH2(SMe) → BH(SMe)⁺ + H + 2 e⁻, at 11.47 eV. It's the lowest in the other methods too.", "In ωB97M-V the lowest dissociative attachment here is e⁻ + BH2(SMe) → BH2 + SMe⁻, at 3.01 eV. It's the lowest in the other methods too."]}, "structures": [{"species": "BH2(SMe)", "spin": "singlet", "in_ωB97X-D3(BJ)": {"parts": [{"part": "B", "count": 1, "Hirshfeld_charge_e": 0.07}, {"part": "H", "count": 2, "distances_Å": {"B–H": 1.193}, "Hirshfeld_charge_e": -0.05}, {"part": "SMe", "count": 1, "distances_Å": {"B–S": 1.753}, "Hirshfeld_charge_e": 0.03}], "angles_degrees": {"H–B–H": [123], "H–B–S": [116, 121]}, "zero_point_energy_eV": 1.643, "harmonic_wavenumbers_cm⁻¹": "56 308 464 731 806 860 944 1000 1002 1214 1374 1479 1492 2607 2709 3087 3172 3190", "atoms_Å": "B 0.000 0.000 0.000; H -0.598 0.803 -0.650; H 0.929 0.289 0.689; C -1.872 -1.805 -1.134; S -0.454 -1.693 -0.013; H -2.729 -2.200 -0.587; H -1.629 -2.485 -1.951; H -2.112 -0.821 -1.532"}}, {"species": "BH2(SMe)⁺", "spin": "doublet", "⟨S²⟩_in_ωB97M-V": 0.75, "starts_relaxed": {"by the learned potential": 22, "by DFT": 7}, "in_ωB97X-D3(BJ)": {"parts": [{"part": "B", "count": 1, "Hirshfeld_charge_e": 0.28, "Hirshfeld_spin": 0.04}, {"part": "H", "count": 2, "distances_Å": {"B–H": 1.188}, "Hirshfeld_charge_e": 0.01, "Hirshfeld_spin": 0.03}, {"part": "SMe", "count": 1, "distances_Å": {"B–S": 1.857}, "Hirshfeld_charge_e": 0.69, "Hirshfeld_spin": 0.9}], "angles_degrees": {"H–B–H": [127], "H–B–S": [116]}, "zero_point_energy_eV": 1.569, "harmonic_wavenumbers_cm⁻¹": "36 120 185 623 647 691 894 924 1016 1117 1351 1439 1448 2634 2771 3058 3148 3202", "atoms_Å": "B 0.000 0.000 0.000; H -0.435 1.105 0.012; H 1.088 -0.345 -0.331; C -1.794 -1.767 -1.108; S -1.163 -1.349 0.526; H -2.582 -2.503 -0.963; H -0.971 -2.187 -1.694; H -2.178 -0.867 -1.595"}}], "notes_on_the_results": {"doubts": ["The singlet of BH2⁻ lies too close to its triplet to be sure of its spin."]}, "run_times": ["ωB97X-D3(BJ) relaxations of a neutral species, with its vibrations, and its single points in four functionals and with spin–orbit coupling, and its ions at that structure, its Hartree–Fock orbitals and its dipole in small fields, in PySCF, 5 runs (1 to 8 atoms): 6 to 253 s each on 4 vCPUs (AMD EPYC).", "CCSD(T) in a quadruple-zeta basis, in PySCF, 14 runs (1 to 8 atoms): 4 to 135 s each on 4 vCPUs (AMD EPYC).", "search over the ions' shapes, conformers and spins, with the learned potential OrbMol-v2, 4 runs (3 to 8 atoms): 17 to 37 s each on 4 vCPUs (AMD EPYC).", "ωB97X-D3(BJ) relaxations of a cation, with its vibrations, and its single points in four functionals and with spin–orbit coupling, in PySCF, 5 runs (1 to 8 atoms): 4 to 353 s each on 4 vCPUs (AMD EPYC, Intel Xeon).", "ωB97X-D3(BJ) relaxations of an anion, in PySCF (8 atoms): 326 s on 4 vCPUs (AMD EPYC).", "search over shapes, conformers and spins, with the learned potential OrbMol-v2 (7 atoms): 27 s on 4 vCPUs (AMD EPYC).", "ωB97X-D3(BJ) relaxations of an anion, with its vibrations, and its single points in four functionals and with spin–orbit coupling, in PySCF, 4 runs (1 to 7 atoms): 4 to 277 s each on 4 vCPUs (AMD EPYC)."]}